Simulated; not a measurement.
{"film": "amorphous Ga₂O₃", "defect": "one H in an oxygen vacancy", "method": "Plane-wave PAW DFT in VASP 6.6.1, with the potentials In_d, Ga_d_GW, Zn, O and H, at 450 eV, in a periodic amorphous cell of about 72 metal atoms, made self-consistent at the one k-point (¼, ¼, ¼). Each run begins with a rough one in PBEsol, which in a charged cell gives a BRMIX warning, as it starts from neutral atoms. Every run is a single point at a structure that r²SCAN relaxed in our DFT code, in a cell that a learned potential had quenched. A defect's structure is a minimum from a search about one site. It needn't be the lowest there, nor its charge the stable one. The cell has one defect for about 100 O, and a uniform background cancels any charge. Its O are matched to the perfect film's by the least movement, which also names any vacant site, and a distance from the defect is from the nearest of that site and its H. r²SCAN and LAK are meta-GGAs, and HSE06 is a screened hybrid. A quadrupole coupling, as NMR sees it, is C_Q = eQV_zz/h, where V_zz is the largest principal value in size of the electric field gradient at the nucleus, with the atoms at rest and no spin. η is that tensor's asymmetry, from 0 to 1, and near 1 the sign of C_Q means little. Q is 2.85783 for ²H, −25.58 for ¹⁷O, 772 for ¹¹⁵In, 107 for ⁷¹Ga and 122 for ⁶⁷Zn, in mb (Pyykkö, Mol. Phys. 116, 1328, 2018), the last good to 8%. The cores are frozen, so their polarisation is left out. The atoms described are any H, any hydroxyl's O, the nearest metal to any H on metal and, where electrons are trapped, the nearby metal or pair of metals whose spheres gain most s electrons in r²SCAN. Beside an H, those must also match the metals that hold the electrons in our DFT code. If that leaves no O or no metal, the most changed one is added, which is that within 4 Å whose 1s level the defect moves most, up or down. In, Ga and Zn count as bonded to O within 2.65, 2.35 and 2.5 Å, and to H within 2.45, 2.2 and 2.25, and H to O within 1.3.", "film's_making": "The film is modelled by 8 cubic, periodic and stoichiometric cells of 180 atoms, with no surface and no hydrogen of their own. A learned potential cooled each from a melt, at 10 K/ps from 1,900 to 700 K, at no pressure. r²SCAN relaxed the cells to zero pressure, though a cube keeps a shear stress of about 1 GPa, and aged them: it put a vacancy (neutral, and +2) or a proton at each O, or a hydride beside each metal atom, relaxed, undid that and relaxed again, and kept any form that was over 0.04 eV lower with no O–O or metal–metal bond. A wider search can still find lower ones. A sputtered or ALD film isn't made so, and its structure may differ.", "known_errors": "Against PySCF's r²SCAN with all electrons in 11 small molecules, the gradients at In, Ga and Zn were on average 10 to 12% too small with the usual potentials, and 2 to 4% with semicore ones, which free the next s and p shells. With either they were about 4% too small at O, and 3% too large at H. In four cells of amorphous InGaZnO₄, semicore potentials raised In's by 10%, Ga's by 9% and Zn's by 4%. No value here is corrected for that. In five defects' cells with the usual potentials, a cutoff of 600 eV or four k-points moved an element's in r²SCAN by under 1% on average. No larger cell was tried, and no second code has repeated a film.", "lab_check": "Against seven measured couplings of Zn, Ga and O in crystalline oxides and hydroxides, r²SCAN's median miss was 20%, which misses our bar of 15%, LAK's 20% and HSE06's 18%. r²SCAN's were 20 to 26% too small at three Ga, 43% at the one Zn, and up to 17% too large at three O. With semicore potentials, which we tried afterwards, its median miss was 18%. We found none at In or H, or in a film.", "series": "Quadrupole couplings: single H atoms in oxygen vacancies in amorphous Ga₂O₃", "cell": {"name": "cell 6, site 112", "atoms_with_no_defect": "Ga72 O108", "side_Å": 12.91, "film's_density_g/cm³": 5.26}, "charge": "+1", "hydrogen_is": "H on metal", "metals_about_the_vacant_site_in_the_perfect_film": "Ga3", "atoms_within_4_Å_of_the_defect_or_described_below,_by_their_numbers_in_this_cell,_xyz_in_Å": "the vacant site: -0.23 -0.60 0.10; H 179: 0.00 0.00 0.00; Ga 4: -0.53 0.92 1.15; Ga 16: 1.48 -2.01 0.05; Ga 10: -1.28 -1.64 -1.55; O 84: 0.22 -2.62 -1.05; O 177: 0.60 0.76 2.61; O 129: 1.72 -1.66 1.80; O 128: -0.25 -0.61 -2.74; O 104: -2.39 0.96 1.19; O 105: 2.46 -0.94 -1.11; O 73: -2.66 -0.44 -1.44; O 109: -1.36 -1.65 2.67; O 112: 2.15 2.02 -1.03; O 85: -0.18 2.16 -2.28; O 149: -0.66 2.78 1.35; Ga 33: -3.39 -0.17 0.22; Ga 6: 1.62 -0.62 -2.74; Ga 20: 2.29 0.02 2.36; O 91: -2.19 -3.21 -1.08; Ga 24: -1.00 0.97 -3.36; O 79: 3.36 0.93 1.13; O 141: -3.60 -1.88 0.87; Ga 51: -0.15 -2.81 3.27; Ga 47: 3.86 0.09 -0.45; Ga 2: -0.97 3.58 -1.46", "nuclei": [{"nucleus": "²H of atom 179", "is": "an H on metal", "neighbours_(and_how_many_O_each_metal_has)": "Ga at 1.56 Å (3 O); nearest O at 2.79 and 2.82 Å", "C_Q_MHz": {"r²SCAN": 0.078, "LAK": 0.082, "HSE06": 0.079}, "η": {"r²SCAN": 0.09, "LAK": 0.1, "HSE06": 0.09}}, {"nucleus": "¹⁷O of atom 84", "is": "the most changed O within 4 Å", "neighbours_(and_how_many_O_each_metal_has)": "Ga at 1.78 Å (4 O), Ga at 1.86 Å (4 O), Ga at 2.10 Å (5 O)", "from_the_defect_Å": 2.37, "in_the_perfect_film": "Ga at 1.85 Å (5 O), Ga at 1.96 Å (5 O), Ga at 1.97 Å (5 O)", "moved_from_there_Å": 0.3, "in_the_perfect_film_in_r²SCAN": {"C_Q_MHz": 3.78, "η": 0.99}, "C_Q_MHz": {"r²SCAN": 5.57, "LAK": 5.24, "HSE06": 5.75}, "η": {"r²SCAN": 0.64, "LAK": 0.64, "HSE06": 0.64}}, {"nucleus": "⁷¹Ga of atom 4", "is": "the nearest metal to an H on metal", "neighbours": "O at 1.86, 1.86 and 1.87 Å; H at 1.56 Å; nearest metal Ga at 2.96 Å", "from_the_defect_Å": 1.56, "in_the_perfect_film": "O at 1.83, 1.86, 1.86 and 1.92 Å; nearest metal Ga at 2.97 Å", "moved_from_there_Å": 0.35, "in_the_perfect_film_in_r²SCAN": {"C_Q_MHz": 32.6, "η": 0.09}, "C_Q_MHz": {"r²SCAN": 33.1, "LAK": 32.9, "HSE06": 33.8}, "η": {"r²SCAN": 0.55, "LAK": 0.55, "HSE06": 0.55}}], "other_atoms_within_4_Å": {"columns": "the atom (and its neighbours), its distance from the defect in Å, C_Q in MHz in the perfect film in r²SCAN, the same here in r²SCAN, LAK and HSE06, and η here in r²SCAN", "rows": ["Ga 16 (4 O, was 5 O) 2.21 -19.7 -30.7 -30.9 -32.2 0.58", "Ga 10 (4 O, was 5 O) 2.22 19.3 52.2 52.5 53.6 0.11", "O 177 (Ga3) 2.79 6.76 6.46 6.10 6.64 0.28", "O 129 (Ga3) 2.79 4.15 4.63 4.36 4.78 0.58", "O 128 (Ga3) 2.82 5.36 5.63 5.26 5.82 0.40", "O 104 (Ga3) 2.84 4.95 4.70 4.37 4.87 0.90", "O 105 (Ga3) 2.86 5.39 5.76 5.39 5.98 0.13", "O 73 (Ga3) 2.89 5.75 5.65 5.33 5.82 0.15", "O 109 (Ga2) 2.99 -5.94 -5.91 -5.56 -6.12 0.67", "O 112 (Ga2, was Ga3) 3.12 5.63 -4.82 -4.49 -5.05 0.83", "O 85 (Ga3) 3.15 6.32 5.95 5.61 6.11 0.51", "O 149 (Ga3) 3.16 4.78 5.77 5.53 5.91 0.30", "Ga 33 (4 O) 3.20 -12.2 -16.8 -16.8 -17.6 0.41", "Ga 6 (4 O) 3.24 9.1 -3.8 -3.8 3.9 0.97", "Ga 20 (4 O) 3.29 13.4 8.6 8.6 8.8 0.82", "O 91 (Ga3) 3.48 5.62 6.14 5.79 6.29 0.55", "Ga 24 (4 O) 3.64 -13.8 -17.6 -17.5 -18.1 0.52", "O 79 (Ga3) 3.66 5.96 5.96 5.61 6.13 0.72", "O 141 (Ga3) 3.69 5.72 5.67 5.40 5.80 0.25", "Ga 51 (4 O) 3.86 -30.1 -31.3 -31.3 -32.6 0.12", "Ga 47 (4 O, was 5 O) 3.89 9.1 10.8 11.0 11.2 0.83", "Ga 2 (4 O) 3.99 7.5 13.1 13.2 13.6 0.85"]}, "run_times": ["r²SCAN ground state, with core levels and field gradients, in VASP, 2 runs (180 atoms): 619 to 647 s each on 16 vCPUs (AMD EPYC, Intel Xeon).", "LAK ground state, with core levels and field gradients, in VASP (180 atoms): 541 s on 16 vCPUs (Intel Xeon).", "HSE06 ground state, with core levels and field gradients, in VASP (180 atoms): 3,944 s on 16 vCPUs (AMD EPYC)."]}